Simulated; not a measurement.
{"formula": "Sr2SnS3F2", "space_group": "Pnma", "property": "electronic permittivity and Born charges", "method": {"name": "HSE06 perturbation theory, with the ions held, on the structure from r²SCAN", "program": "dft", "known_error": "In our tests of HSE06 on 19 crystals without moments, the electronic permittivity was typically 2% from the measured one, and at worst 35% too low."}, "notes": ["Those differ slightly, which adds to the error of any difference between the runs, and can by itself fail a check.", "The indices and the reflectance, at normal incidence, hold well below the gap and above the vibrations, and the polarisability is by Clausius and Mossotti's relation. A single permittivity is a mean over directions, and the single index and the reflectance follow from the mean electronic permittivity. The principal indices are listed lowest first, and the birefringence is their spread.", "Tensors have x along a and y in the plane of a and b, and a Born tensor is that of the atom at its site's listed position, with a row for each direction of the field. An element's sites are numbered in the structure's order.", "The structure's stability wasn't tested in HSE06.", "The values leave out spin–orbit coupling.", "The remaining notes are on the crystal's structure and ground state.", "The gap in r²SCAN is typically 20 to 30% too narrow, by our tests."], "caution": "Some of these results are doubtful; see the notes after them.", "values": {"electronic_permittivity": 4.09, "refractive_index": 2.02, "principal_refractive_indices": [1.988, 2.0, 2.076], "birefringence": 0.088, "reflectance_below_the_gap": 0.114, "electronic_polarisability_Å3_per_formula_unit": 20.4, "electronic_permittivity_tensor": [[4.31, 0, 0], [0, 3.95, 0], [0, 0, 4.0]], "born_charges_e": [{"site": "Sr", "mean": 2.75, "tensor": [[2.57, -0.1, 0.01], [0.01, 3.12, 0.06], [-0.01, -0.13, 2.57]]}, {"site": "Sn", "mean": 2.85, "tensor": [[3.5, 0, -0.62], [0, 2.21, 0], [0.21, 0, 2.84]]}, {"site": "S1", "mean": -1.71, "tensor": [[-2.35, 0, 0.39], [0, -0.94, 0], [0.41, 0, -1.85]]}, {"site": "S2", "mean": -1.71, "tensor": [[-1.8, 0.16, -0.03], [0.12, -1.6, -0.11], [0.09, -0.38, -1.72]]}, {"site": "F", "mean": -1.61, "tensor": [[-1.34, 0, -0.01], [0, -2.16, 0], [-0.07, 0.01, -1.34]]}]}, "structure": {"cell": {"a": 5.967, "b": 18.898, "c": 5.975}, "sites": [["Sr", "8d", 0.2469, 0.073, -0.0024], ["Sn", "4c", 0.343, 0.25, 0.5727], ["S", "4c", 0.2511, 0.25, -0.0238], ["S", "8d", 0.2571, 0.6326, -0.0137], ["F", "8d", 0.0008, 0.4997, 0.2525]], "relaxed_in": "r²SCAN", "starting_structure": "a measured one from the Crystallography Open Database"}, "ground_state": {"method": "r²SCAN", "program": "dft", "energy_above_hull_meV_per_atom": 0, "magnetic_order": "none"}, "notes_on_the_results": {"notes": ["The field's k-mesh was a little too coarse. So HSE06's response is corrected by two thirds of the change that r²SCAN shows from that mesh to a converged one, since HSE06's electronic permittivity changed by about that share in our tests. Uncorrected, the mean electronic permittivity is 4.07."]}, "run_times": {"this_property": ["HSE06 single point (32 atoms, 9 k-points): 38 s on 16 vCPUs (AMD EPYC).", "HSE06 DFPT permittivity and Born charges with their ground state (32 atoms, 9 k-points): 19 min on 32 vCPUs (AMD EPYC).", "r²SCAN DFPT permittivity and Born charges with their ground state (32 atoms, 9 k-points): 2.4 min on 16 vCPUs (AMD EPYC).", "r²SCAN DFPT permittivity and Born charges with their ground state (32 atoms, 24 k-points, further k-points of its own for the field's response): 38 s on 16 vCPUs (AMD EPYC).", "Together these used 11 vCPU-hours."]}}